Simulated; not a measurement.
{"material": "amorphous ZrSiO₄", "defect": "Bi in place of Zr", "method": "These results are calculated by density functional theory, in the hybrid HSE06 unless a key names another functional. The film is modelled by 6 periodic cells, with no surface, which were chosen from 8 for a low energy, a wide gap and few dangling bonds. First the learned potential PET-MAD-S 1.6 quenched them from the melt at about 70 K/ps, with springs to keep hot anions from pairing. r²SCAN then aged each by keeping whichever of over 100 local disturbances lowered it, and r²SCAN+rVV10 relaxed it to zero stress. Plain r²SCAN then relaxed its atoms once more. Each site is a random Zr atom of a cell. The film only relaxes about the defect, and isn't melted or annealed with it, so an impurity that was there during growth may be bonded otherwise. Our plane-wave PAW DFT code relaxed each charge at fixed volume and spin, first in r²SCAN (500 eV) from distorted starts and from the neighbouring charges' structures, and then in HSE06 (450 eV) from the best of those, at Γ. Spin–orbit coupling and zero-point motion are left out. Charged cells have Kumagai and Oba's correction, and vertical levels that of Gake et al., both in our own code, with the film's dielectric constants from perturbation theory in r²SCAN, at Γ in one to three of its cells.", "known_error": "In our tests, mostly on vacancies, H and main-group guests in oxides and nitrides, a site's thermodynamic level in HSE06 moved by 0.05 eV in VASP at the same structures (root mean square), by 0.2 in a cell four times as large, and by 0.2 with 60% more starts, which moved a mean of six sites by 0.1. Most hardly moved, and a few by 1 eV or more. Those starts moved HSE06's vertical levels by 0.4 eV, and formation energies in both HSE06 and r²SCAN by 0.2, apart from two sites in Si₃N₄. Where we compared them, HSE06's gaps of such cells lay from about 1.5 eV under measured ones (SiO₂ and AlN) to about 1 over (Nb₂O₅), so whether a level near an edge is in a real film's gap isn't settled.", "check_against_measurements": "In HSE06, eleven vertical levels in amorphous oxides were 0.9 eV from measured absorption, photoemission and detrapping energies (root mean square), which misses our bar of 0.6, though an absorption also has the attraction that these leave out. The error in a change was 1.2 eV, against 2.1 for predicting none. HSE06's thermodynamic levels in two silicate glasses failed against redox potentials in melts: under 80% of pairs were in order, and changes were worse than predicting none. A melt compensates each charge and these cells don't, and the errors follow the defect's charge, by about 1 eV for each unit.", "definitions": "A level is the Fermi level at which two relaxed charges are equal in energy, whatever barrier lies between them. A vertical level keeps the atoms of its first charge, and has no attraction between electron and hole. Each method's edges are its own highest filled and lowest empty levels of the same cell with nothing added. They can be tail states, and they and the film's own traps can lie on the miscoordinated atoms that a fast quench leaves. U is the level at which a charge gains an electron less that at which it loses one. It is given only at sites where every carrier is on or beside the defect, and the spin on the Bi changes in both steps with no bond between anions made or broken, so its mean needn't be the difference of the mean levels. A carrier counts as spread if under about half of it lies in a sphere of 15 atoms' volume. So small a cell can't hold a shallow, hydrogen-like state. A state with no unpaired electron is spin-restricted. Each method has its own state of each charge, which is the lowest that it found, except that one with a spread carrier has to be 0.7 eV lower to count, and one with a carrier trapped elsewhere 0.5 eV. Charges that weren't tried can be lower, as the film itself can trap further carriers. A bond is any contact within 0.45 Å of the covalent radii's sum that no third atom bridges at over 80°. Formation energies have the Fermi level at the method's own valence edge, and exchange atoms with rhombohedral Bi and ω-Zr. They leave out what the glass itself gained, where undoing the defect shows a gain. If the Bi held all the change, its formal valence would be the charge plus 4. An atom's spin or share is that in its Voronoi cell.", "charges_tried": ["+1", "0", "−1", "−2"], "site": "3 of 6", "place_angstrom": [1.64, 3.61, 3.38], "bonds_of_the_Zr_that_was_there_in_r2scan": "O at 1.96, O at 2.04, O at 2.08, O at 2.14, O at 2.16, O at 2.43 Å", "the_host_cells_atoms_by_number_of_bonds_in_r2scan": {"O": {"2": 35, "3": 36, "4": 1}, "Si": {"4": 18}, "Zr": {"5": 2, "6": 12, "7": 4}}, "structure_before_relaxing_made_from_the_r2scan_host": {"lattice_angstrom": [[10.848, -0.002, -0.094], [0.002, 11.508, -0.171], [-0.094, -0.176, 11.243]], "positions_angstrom": {"O1": [0.78, 3.13, 5.16], "O2": [8.02, 4.83, 6.69], "O3": [3.99, 6.51, 6.01], "O4": [7.89, 0.67, 5.81], "O5": [2.69, 11.34, 8.39], "O6": [3.62, 6.67, 0.74], "O7": [9.21, 7.22, 9.17], "O8": [5.0, 9.96, 8.96], "O9": [8.06, 8.43, 2.76], "O10": [6.27, 6.5, 0.48], "O11": [8.39, 2.78, 8.98], "O12": [2.01, 3.77, 9.98], "O13": [9.93, 1.72, 6.6], "O14": [1.41, 6.09, 8.55], "O15": [4.26, 0.64, 5.85], "O16": [6.31, 8.15, 7.55], "O17": [3.59, 4.4, 3.79], "O18": [5.92, 10.49, 6.37], "O19": [2.33, 8.51, 7.72], "O20": [8.98, 3.4, 0.19], "O21": [10.34, 4.21, 2.33], "O22": [10.35, 4.62, 9.74], "O23": [9.97, 0.84, 4.06], "O24": [1.38, 7.99, 1.55], "O25": [10.65, 4.18, 7.25], "O26": [-0.04, 9.41, 8.21], "O27": [10.43, 7.43, 3.07], "O28": [1.72, 0.41, 10.93], "O29": [10.73, 1.99, 9.95], "O30": [5.35, 2.07, 4.16], "O31": [4.7, 7.31, 9.29], "O32": [9.02, 5.8, 1.0], "O33": [6.46, 0.85, 8.43], "O34": [1.26, 10.71, 3.89], "O35": [2.81, 1.86, 3.83], "O36": [6.04, 3.16, 10.44], "O37": [8.55, 5.71, 4.28], "O38": [10.49, 9.04, 5.04], "O39": [7.59, 8.79, 5.36], "O40": [4.85, 2.76, 1.59], "O41": [5.09, 6.25, 2.82], "O42": [9.86, 6.91, 6.44], "O43": [4.05, 2.05, 8.38], "O44": [5.1, 8.67, 1.5], "O45": [7.59, 5.12, 9.41], "O46": [1.25, 6.22, -0.11], "O47": [9.02, -0.09, 9.77], "O48": [3.81, 4.74, 8.21], "O49": [2.45, 8.43, 10.49], "O50": [1.62, 5.68, 3.09], "O51": [8.16, 10.02, 7.68], "O52": [7.44, 3.96, 2.23], "O53": [3.29, 8.52, 3.32], "O54": [0.8, 0.64, 2.0], "O55": [7.84, 10.41, 0.95], "O56": [4.06, 1.56, -0.35], "O57": [8.59, 3.05, 4.76], "O58": [6.32, 4.44, 4.81], "O59": [9.15, 1.08, 1.29], "O60": [1.45, 2.14, 7.64], "O61": [3.57, 10.86, 1.86], "O62": [10.12, 10.1, 2.32], "O63": [6.59, 1.1, 0.5], "O64": [7.26, 12.07, 2.9], "O65": [7.05, 8.5, 10.0], "O66": [6.07, 3.52, 7.81], "O67": [5.33, 10.14, 3.67], "O68": [1.95, 2.95, 1.56], "O69": [1.73, 7.52, 5.07], "O70": [9.23, 8.39, 0.35], "O71": [3.9, 3.2, 6.08], "O72": [0.03, 9.95, 10.64], "Si73": [4.3, 9.6, 2.57], "Si74": [7.0, 9.33, 6.71], "Si75": [9.64, 3.15, 10.04], "Si76": [2.3, 7.48, 0.33], "Si77": [6.91, 3.65, 9.17], "Si78": [5.07, 7.05, 1.38], "Si79": [0.38, 2.84, 6.69], "Si80": [5.72, 8.52, 9.04], "Si81": [8.79, 9.31, 1.65], "Si82": [0.07, 11.42, 3.08], "Si83": [4.45, 3.42, 7.59], "Si84": [8.87, 4.24, 1.58], "Si85": [7.67, 0.48, 1.53], "Si86": [1.13, 5.06, 9.76], "Si87": [9.09, 1.59, 5.17], "Si88": [3.94, 2.0, 4.99], "Si89": [7.89, 4.5, 5.12], "Si90": [5.47, 2.21, 0.18], "Zr91": [10.52, 0.35, 11.28], "Zr92": [8.9, 7.65, 4.44], "Zr93": [1.15, 8.77, 3.56], "Zr94": [3.38, 6.45, 4.18], "Zr95": [7.85, 6.7, 10.78], "Zr96": [2.25, 1.83, 9.44], "Zr97": [9.21, 9.27, 9.5], "Zr98": [0.13, 6.18, 1.83], "Zr99": [3.42, 6.66, 7.9], "Zr100": [9.36, 5.58, 7.84], "Zr101": [8.28, 0.62, 8.04], "Zr102": [1.72, 9.8, 9.26], "Zr103": [4.66, 0.03, 7.9], "Zr104": [5.54, 4.06, 3.07], "Zr105": [2.9, 1.21, 1.49], "Zr106": [0.54, 8.17, 6.65], "Zr107": [6.13, 11.68, 4.51], "Bi108": [1.64, 3.61, 3.38]}}, "gap_in_hse06_ev": 5.61, "gap_in_r2scan_ev": 4.39, "levels": [{"charges": "+1/0", "above_valence_edge_in_hse06_ev": 1.96, "below_conduction_edge_in_hse06_ev": 3.65, "above_valence_edge_in_r2scan_ev": 1.11}, {"charges": "0/−1", "above_valence_edge_in_hse06_ev": 1.54, "below_conduction_edge_in_hse06_ev": 4.07, "above_valence_edge_in_r2scan_ev": 0.94}, {"charges": "−1/−2", "above_valence_edge_in_hse06_ev": 5.35, "below_conduction_edge_in_hse06_ev": 0.26, "above_valence_edge_in_r2scan_ev": 4.37}, {"charges": "+1/−1", "above_valence_edge_in_hse06_ev": 1.75, "below_conduction_edge_in_hse06_ev": 3.86, "above_valence_edge_in_r2scan_ev": 1.03}], "vertical_levels": [{"from_charge": "+1", "to_charge": "0", "above_valence_edge_in_hse06_ev": 3.49, "below_conduction_edge_in_hse06_ev": 2.12}, {"from_charge": "0", "to_charge": "+1", "above_valence_edge_in_hse06_ev": 0.49, "below_conduction_edge_in_hse06_ev": 5.12}, {"from_charge": "0", "to_charge": "−1", "above_valence_edge_in_hse06_ev": 3.1, "below_conduction_edge_in_hse06_ev": 2.5}, {"from_charge": "−1", "to_charge": "0", "above_valence_edge_in_hse06_ev": 0.2, "below_conduction_edge_in_hse06_ev": 5.41}, {"from_charge": "−2", "to_charge": "−1", "above_valence_edge_in_hse06_ev": 3.56, "below_conduction_edge_in_hse06_ev": 2.05}], "u_by_charge_in_hse06_ev": {"0": -0.42, "−1": 3.81}, "states_in_hse06": [{"charge": "+1", "unpaired_electrons": 0, "lowest_of_the_charges_tried_at_fermi_levels": "below 1.75 eV", "formation_energy_in_r2scan_ev": 7.58, "correction_included_in_hse06_ev": 0.2, "bonds_of_the_added_Bi": "O at 1.97, O at 2.00, O at 2.05, O at 2.09, O at 2.10 Å", "unpaired_electrons_tried_in_either_method": [0], "starts": {"HSE06": 1, "r²SCAN": 14}, "largest_force_ev_per_angstrom": 0.033, "relaxed_positions_of_atoms_that_moved_over_0.15_angstrom": {"O1": [0.68, 3.39, 5.17], "O35": [2.73, 1.83, 4.04], "O55": [7.7, 10.39, 1.05]}}, {"charge": "0", "unpaired_electrons": 1, "carriers": "on or beside the defect", "formation_energy_in_r2scan_ev": 8.68, "bonds_of_the_added_Bi": "O at 2.05, O at 2.16, O at 2.20, O at 2.22, O at 2.24, O at 2.58 Å", "atoms_with_most_spin": [{"atom": "O68", "spin": 0.27, "from_the_added_atom_angstrom": 2.1, "bonds": "Zr at 2.02, Bi at 2.05 Å"}, {"atom": "Bi108", "spin": 0.21}, {"atom": "O1", "spin": 0.21, "from_the_added_atom_angstrom": 2.2, "bonds": "Si at 1.60, Bi at 2.16 Å"}, {"atom": "O50", "spin": 0.12, "from_the_added_atom_angstrom": 2.2, "bonds": "Zr at 2.01, Zr at 2.18, Bi at 2.22 Å"}], "unpaired_electrons_tried_in_either_method": [1], "starts": {"HSE06": 1, "r²SCAN": 18}, "largest_force_ev_per_angstrom": 0.031, "relaxed_positions_of_atoms_that_moved_over_0.15_angstrom": {"O1": [0.85, 2.74, 5.29], "O60": [1.34, 2.03, 7.82], "Si79": [0.35, 2.74, 6.81]}}, {"charge": "−1", "unpaired_electrons": 0, "carriers": "on or beside the defect", "lowest_of_the_charges_tried_at_fermi_levels": "above 1.75 eV and below 5.35 eV", "formation_energy_in_r2scan_ev": 9.63, "correction_included_in_hse06_ev": 0.05, "bonds_of_the_added_Bi": "O at 2.05, O at 2.25, O at 2.27, O at 2.33 Å", "unpaired_electrons_tried_in_either_method": [0, 2], "starts": {"HSE06": 3, "r²SCAN": 22}, "largest_force_ev_per_angstrom": 0.023, "relaxed_positions_of_atoms_that_moved_over_0.15_angstrom": {"O1": [0.11, 2.33, 5.35], "O13": [9.69, 1.62, 7.03], "O17": [3.66, 4.52, 3.88], "O21": [10.26, 4.36, 2.3], "O23": [9.73, 0.6, 4.05], "O24": [1.38, 8.07, 1.43], "O28": [1.68, 0.51, 11.05], "O29": [10.62, 1.97, 10.06], "O32": [9.03, 5.93, 0.91], "O49": [2.46, 8.32, 10.34], "O50": [1.75, 5.89, 2.98], "O52": [7.4, 4.19, 2.26], "O55": [7.67, 10.42, 0.99], "O56": [3.99, 1.68, -0.24], "O60": [1.39, 1.96, 7.75], "O62": [10.09, 10.12, 2.14], "O64": [7.14, 12.21, 2.82], "O65": [7.06, 8.49, 9.85], "O68": [2.02, 3.07, 1.7], "O70": [9.15, 8.52, 0.21], "Si79": [0.2, 2.59, 6.94], "Si84": [8.8, 4.42, 1.56], "Si87": [9.31, 1.64, 5.26], "Bi108": [1.59, 3.65, 3.62]}}, {"charge": "−2", "unpaired_electrons": 1, "carriers": "on or beside the defect", "lowest_of_the_charges_tried_at_fermi_levels": "above 5.35 eV", "formation_energy_in_r2scan_ev": 14.0, "correction_included_in_hse06_ev": 0.29, "bonds_of_the_added_Bi": "O at 2.09, O at 2.24, O at 2.34, O at 2.57, Zr at 2.98 Å", "atoms_with_most_spin": [{"atom": "Zr98", "spin": 0.34, "from_the_added_atom_angstrom": 3.0, "bonds": "O at 1.95, O at 2.02, O at 2.04, O at 2.21, O at 2.34, O at 2.85, Bi at 2.98 Å"}, {"atom": "Bi108", "spin": 0.3}], "other_minima": [{"uncorrected_energy_over_this_in_hse06_ev": 0.07, "unpaired_electrons": 1}], "unpaired_electrons_tried_in_either_method": [1], "starts": {"HSE06": 2, "r²SCAN": 31}, "largest_force_ev_per_angstrom": 0.042, "relaxed_positions_of_atoms_that_moved_over_0.15_angstrom": {"O1": [0.15, 2.26, 5.32], "O2": [8.26, 4.87, 6.77], "O3": [3.84, 6.57, 6.17], "O5": [2.77, 11.24, 8.62], "O6": [3.75, 6.76, 0.61], "O7": [9.35, 7.17, 9.08], "O8": [5.01, 9.79, 8.73], "O9": [8.12, 8.38, 2.51], "O10": [6.38, 6.81, 0.48], "O11": [8.2, 2.75, 9.02], "O12": [1.88, 3.63, 10.09], "O13": [9.72, 1.59, 7.01], "O14": [1.21, 5.94, 8.63], "O16": [6.38, 8.09, 7.26], "O17": [3.69, 4.71, 3.94], "O18": [6.01, 10.5, 6.24], "O19": [2.26, 8.47, 7.53], "O20": [8.7, 3.48, 0.18], "O21": [10.05, 4.12, 2.34], "O23": [9.75, 0.5, 4.1], "O24": [1.6, 8.42, 1.21], "O25": [10.86, 4.04, 7.17], "O26": [-0.02, 9.5, 7.99], "O27": [10.52, 7.25, 2.81], "O28": [1.63, 0.66, 11.15], "O29": [10.5, 1.92, 10.06], "O30": [5.37, 2.23, 4.29], "O31": [4.83, 7.17, 9.07], "O32": [9.14, 5.89, 0.86], "O34": [1.23, 10.58, 3.69], "O36": [5.88, 3.28, 10.44], "O37": [8.7, 5.67, 4.33], "O38": [10.42, 9.0, 4.63], "O39": [7.71, 8.75, 5.17], "O40": [4.86, 2.97, 1.71], "O41": [5.18, 6.5, 2.8], "O42": [10.16, 6.91, 6.33], "O44": [5.03, 8.88, 1.4], "O46": [1.32, 6.08, 0.0], "O47": [8.94, -0.23, 9.75], "O48": [3.62, 4.67, 8.29], "O49": [2.43, 7.98, 10.03], "O50": [2.07, 6.41, 2.85], "O51": [8.21, 9.97, 7.51], "O52": [7.27, 4.34, 2.17], "O53": [3.4, 8.79, 3.35], "O54": [0.66, 0.81, 2.09], "O55": [7.57, 10.5, 1.05], "O56": [3.92, 1.78, -0.17], "O58": [6.44, 4.58, 4.9], "O59": [9.03, 1.09, 1.11], "O60": [1.4, 1.84, 7.76], "O61": [3.6, 11.15, 1.9], "O62": [10.06, 10.21, 1.97], "O63": [6.45, 1.22, 0.47], "O64": [7.21, 12.39, 2.84], "O65": [7.14, 8.46, 9.69], "O67": [5.49, 10.35, 3.55], "O68": [1.92, 3.3, 1.94], "O69": [1.82, 7.72, 4.97], "O70": [9.12, 8.65, 0.09], "O72": [0.15, 9.96, 10.41], "Si73": [4.35, 9.86, 2.53], "Si74": [7.08, 9.31, 6.49], "Si75": [9.43, 3.1, 10.09], "Si78": [5.13, 7.26, 1.34], "Si79": [0.25, 2.52, 6.93], "Si80": [5.81, 8.39, 8.76], "Si81": [8.69, 9.42, 1.46], "Si84": [8.7, 4.43, 1.51], "Si85": [7.55, 0.59, 1.48], "Si86": [1.05, 4.95, 9.87], "Si87": [9.33, 1.6, 5.25], "Si90": [5.36, 2.39, 0.28], "Zr92": [8.96, 7.61, 4.14], "Zr93": [1.24, 8.61, 3.22], "Zr94": [3.55, 6.76, 4.21], "Zr96": [2.29, 1.74, 9.56], "Zr97": [9.25, 9.24, 9.3], "Zr98": [0.39, 5.7, 1.97], "Zr99": [3.26, 6.63, 8.01], "Zr100": [9.73, 5.62, 7.75], "Zr102": [1.73, 9.62, 9.11], "Zr104": [5.53, 4.23, 3.2], "Zr105": [2.72, 1.46, 1.68], "Zr106": [0.53, 8.41, 6.33], "Zr107": [6.25, 11.87, 4.48], "Bi108": [1.63, 3.84, 3.94]}}]}